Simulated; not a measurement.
{"formula": "LiAgO2", "space_group": "P4_2/mmc", "property": "band gap", "method": {"name": "HSE06, without phonons or spin–orbit coupling, but for the values that name the coupling", "program": "dft", "known_error": "In our one test on a compound with trivalent Cu, Ag or Au, the mixed-valent AgO, HSE06's gap was a few tenths of an eV narrower than the measured one, though it often overstates other metals' gaps between d levels."}, "notes": ["HSE06's band edges were sought on its k-mesh, at points where the ground state's bands lie at or near their edges, and where its own levels pointed to a narrower gap. So a place that symmetry doesn't fix is usually taken from those bands, and is only rough.", "Coordinates of k are in the reciprocal axes of the conventional cell."], "structure": {"cell": {"a": 3.073, "c": 9.768}, "sites": [["Li", "2e", 0, 0, 0.25], ["Ag", "2b", 0.5, 0.5, 0], ["O", "4i", 0, 0.5, 0.133]], "relaxed_in": "r²SCAN", "starting_structure": "a calculated one from the Open Quantum Materials Database"}, "values": {"band_gap_eV": 2.12, "gap_type": "indirect", "valence_top_at": "X", "conduction_bottom_at": "near k = (0.28, 0.28, 0)", "least_direct_gap_eV": 2.84, "least_direct_gap_at": "R", "band_gap_with_spin_orbit_eV": 2.13}, "ground_state": {"method": "r²SCAN", "program": "dft", "energy_above_hull_meV_per_atom": 0, "band_gap_eV": 0.83, "magnetic_order": "none"}, "notes_on_the_results": {"notes": ["The gap with spin–orbit coupling is HSE06's, plus the 0.01 eV that the coupling adds to the gap in r²SCAN on this structure.", "In hindsight, the test on AgO probably shows no error of HSE06's."]}, "run_times": {"this_property": ["HSE06 single point with band energies (8 atoms, 144 k-points, bands at 2 k-points): 7 s on 16 vCPUs (AMD EPYC).", "r²SCAN+SOC single point with band energies (8 atoms, 144 k-points, with a search for the band edges over many further k-points): 7 s on 16 vCPUs (Intel Xeon).", "Together these used 3.7 vCPU-minutes.", "Of these, the runs added for a study of the band edges with spin–orbit coupling (methods run: r²SCAN+SOC) used 1.9 vCPU-minutes.", "A calculation may also rest on runs that weren't added for it."]}}